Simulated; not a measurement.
{"material": "amorphous Hf₀.₈Mg₀.₂O₁.₈ on 4H-SiC", "family": "amorphous insulators on GaN and silicon carbide", "design": {"channel": "4H-SiC", "host": "Hf", "guest": "Mg", "share": 0.2, "nitrogen": 0}, "what": "one periodic stack of amorphous Hf₀.₈Mg₀.₂O₁.₈ and 4H-SiC(0001), with two interfaces", "formula": "Hf28Mg7C120H24O75Si120", "method": "Quenched from the melt with the learned potential PET-MAD, and partly relaxed in r²SCAN with the channel's inner planes held. The barriers use this stack's line-up, HSE06 edges for the channel, and dielectric-dependent PBE0 edges for the vibrating glass. The channel is two mirrored halves, whose backs are capped with hydrogen and face each other across a gap.", "check_against_measurements": {"summary": "Barriers for holes were compared with 18 photoemission values from three groups, mostly of simple oxides on GaN. A change of insulator within one group's values was 0.63 eV off, against 1.03 eV for predicting no change, but among the metal oxides alone it was hardly better than predicting no change. Barriers for electrons failed the same check (1.6 eV off, no better than no change), and oxynitrides, the interface's own dipole and the other properties are unchecked.", "properties": {"barrier for holes": {"bar": "missed, with an error in a change of 0.63 eV, where 0.5 was allowed and predicting no change gives 1.03", "least_change_taken_as_resolved": "0.65 eV"}}, "failed": {"barrier for electrons": "an error in a change of 1.63 eV, against a bar of 0.50 and 1.60 for predicting no change"}}, "known_limit": "Against 12 measured cases on GaN and SiC, ten of this method's conduction edges were within about 0.8 eV, as often high as low. MgO's was about 3 eV too low, and that of an oxide of Al and Ti 1.5 eV too high. So a change in the barrier for electrons between insulators was no better than predicting none.", "caveats": ["By our own rule, a cell is partly crystallised if its cations' strongest Bragg peak is over half a perfect crystal's. Glassy ones have 0.15 to 0.4 of it, and some lie between.", "The hybrid's gaps of these glasses can miss those of real films by about 2 eV either way. Silica's is 9.9 eV against a measured 8.9 (Afanas'ev and Stesmans, 2000), and MgO's barriers on GaN are 2.3 eV for holes and 0.1 for electrons, against a measured 1.2 and 2.8 (Supardan and colleagues, 2019)."], "against_photoemission": "This very pair wasn't compared. In the check's HfO₂ on 4H-SiC, the insulator's conduction edge over the channel's valence edge is 0.23 eV above one group's measured value, and the barrier for holes is 0.57 eV above one group's measured value. This design may miss by another amount.", "quench_ps": 13.8, "partly_crystallised": false, "strongest_bragg_peak_of_the_cations": 0.27, "barriers_ev": {"electrons": 0.491, "holes": 2.56}, "r2scan_gap_at_one_k_point_ev": 2.769, "largest_force_left_ev_angstrom": 0.088, "structure_from_learned_potential": {"lattice_angstrom": [[9.228, 5.328, 0.0], [-9.228, 5.328, 0.0], [0.0, 0.0, 43.679]], "sites_fractional": [["Si", 0.0004, 0.5022, 0.6293], ["Si", 0.1707, 0.8357, 0.6288], ["Si", 0.9974, 0.0019, 0.6264], ["Si", 0.1649, 0.3357, 0.6272], ["Si", 0.3337, 0.6705, 0.6274], ["Si", 0.3342, 0.1693, 0.627], ["Si", 0.499, 0.5017, 0.6277], ["Si", 0.6655, 0.8351, 0.6267], ["Si", 0.4988, 0.0021, 0.6297], ["Si", 0.6673, 0.3357, 0.629], ["Si", 0.8323, 0.6685, 0.6273], ["Si", 0.8367, 0.1702, 0.6279], ["C", 0.1672, 0.6692, 0.6139], ["C", 0.3341, 0.0019, 0.6133], ["C", 0.1661, 0.1688, 0.6133], ["C", 0.3323, 0.5025, 0.6133], ["C", 0.4991, 0.8366, 0.6136], ["C", 0.5007, 0.3356, 0.6135], ["C", 0.6657, 0.6677, 0.6129], ["C", 0.8326, 0.0017, 0.6125], ["C", 0.6665, 0.1676, 0.6147], ["C", 0.8331, 0.5017, 0.6137], ["C", 0.0022, 0.8355, 0.6139], ["C", 0.0008, 0.3367, 0.6129], ["Si", 0.1665, 0.6671, 0.5703], ["Si", 0.3336, 0.0, 0.5701], ["Si", 0.1665, 0.1671, 0.5698], ["Si", 0.3329, 0.5005, 0.5699], ["Si", 0.4996, 0.8342, 0.5701], ["Si", 0.5005, 0.3338, 0.5701], ["Si", 0.6664, 0.6664, 0.5698], ["Si", 0.8332, 0.0004, 0.5696], ["Si", 0.6663, 0.1667, 0.5707], ["Si", 0.8331, 0.4999, 0.5704], ["Si", 0.0007, 0.8335, 0.5701], ["Si", 0.0001, 0.3341, 0.57], ["C", 0.1667, 0.5, 0.5555], ["C", 0.3333, 0.8333, 0.5555], ["C", 0.1667, 1.0, 0.5555], ["C", 0.3333, 0.3333, 0.5555], ["C", 0.5, 0.6667, 0.5555], ["C", 0.5, 0.1667, 0.5555], ["C", 0.6667, 0.5, 0.5555], ["C", 0.8333, 0.8333, 0.5555], ["C", 0.6667, 1.0, 0.5555], ["C", 0.8333, 0.3333, 0.5555], ["C", 0.0, 0.6667, 0.5555], ["C", 0.0, 0.1667, 0.5555], ["Si", 0.1667, 0.5, 0.5121], ["Si", 0.3333, 0.8333, 0.5121], ["Si", 0.1667, 1.0, 0.5121], ["Si", 0.3333, 0.3333, 0.5121], ["Si", 0.5, 0.6667, 0.5121], ["Si", 0.5, 0.1667, 0.5121], ["Si", 0.6667, 0.5, 0.5121], ["Si", 0.8333, 0.8333, 0.5121], ["Si", 0.6667, 1.0, 0.5121], ["Si", 0.8333, 0.3333, 0.5121], ["Si", 0.0, 0.6667, 0.5121], ["Si", 0.0, 0.1667, 0.5121], ["C", 0.1667, 0.6667, 0.4977], ["C", 0.3333, 0.0, 0.4977], ["C", 0.1667, 0.1667, 0.4977], ["C", 0.3333, 0.5, 0.4977], ["C", 0.5, 0.8333, 0.4977], ["C", 0.5, 0.3333, 0.4977], ["C", 0.6667, 0.6667, 0.4977], ["C", 0.8333, 0.0, 0.4977], ["C", 0.6667, 0.1667, 0.4977], ["C", 0.8333, 0.5, 0.4977], ["C", 0.0, 0.8333, 0.4977], ["C", 0.0, 0.3333, 0.4977], ["Si", 0.1667, 0.6667, 0.4545], ["Si", 0.3333, 0.0, 0.4545], ["Si", 0.1667, 0.1667, 0.4545], ["Si", 0.3333, 0.5, 0.4545], ["Si", 0.5, 0.8333, 0.4545], ["Si", 0.5, 0.3333, 0.4545], ["Si", 0.6667, 0.6667, 0.4545], ["Si", 0.8333, 0.0, 0.4545], ["Si", 0.6667, 0.1667, 0.4545], ["Si", 0.8333, 0.5, 0.4545], ["Si", 0.0, 0.8333, 0.4545], ["Si", 0.0, 0.3333, 0.4545], ["C", 1.0, 0.5, 0.4402], ["C", 0.1667, 0.8333, 0.4402], ["C", 0.0, 0.0, 0.4402], ["C", 0.1667, 0.3333, 0.4402], ["C", 0.3333, 0.6667, 0.4402], ["C", 0.3333, 0.1667, 0.4402], ["C", 0.5, 0.5, 0.4402], ["C", 0.6667, 0.8333, 0.4402], ["C", 0.5, 1.0, 0.4402], ["C", 0.6667, 0.3333, 0.4402], ["C", 0.8333, 0.6667, 0.4402], ["C", 0.8333, 0.1667, 0.4402], ["Si", 1.0, 0.5, 0.3968], ["Si", 0.1667, 0.8333, 0.3968], ["Si", 0.0, 0.0, 0.3968], ["Si", 0.1667, 0.3333, 0.3968], ["Si", 0.3333, 0.6667, 0.3968], ["Si", 0.3333, 0.1667, 0.3968], ["Si", 0.5, 0.5, 0.3968], ["Si", 0.6667, 0.8333, 0.3968], ["Si", 0.5, 1.0, 0.3968], ["Si", 0.6667, 0.3333, 0.3968], ["Si", 0.8333, 0.6667, 0.3968], ["Si", 0.8333, 0.1667, 0.3968], ["C", 0.1667, 0.6667, 0.3824], ["C", 0.3333, 0.0, 0.3824], ["C", 0.1667, 0.1667, 0.3824], ["C", 0.3333, 0.5, 0.3824], ["C", 0.5, 0.8333, 0.3824], ["C", 0.5, 0.3333, 0.3824], ["C", 0.6667, 0.6667, 0.3824], ["C", 0.8333, 0.0, 0.3824], ["C", 0.6667, 0.1667, 0.3824], ["C", 0.8333, 0.5, 0.3824], ["C", 0.0, 0.8333, 0.3824], ["C", 0.0, 0.3333, 0.3824], ["H", 0.1667, 0.6667, 0.3579], ["H", 0.3333, 0.0, 0.3579], ["H", 0.1667, 0.1667, 0.3579], ["H", 0.3333, 0.5, 0.3579], ["H", 0.5, 0.8333, 0.3579], ["H", 0.5, 0.3333, 0.3579], ["H", 0.6667, 0.6667, 0.3579], ["H", 0.8333, 0.0, 0.3579], ["H", 0.6667, 0.1667, 0.3579], ["H", 0.8333, 0.5, 0.3579], ["H", 0.0, 0.8333, 0.3579], ["H", 0.0, 0.3333, 0.3579], ["Si", 0.0009, 0.5015, 0.9991], ["Si", 0.1725, 0.8407, 0.9986], ["Si", 0.9986, 0.0021, 0.0007], ["Si", 0.1654, 0.337, 0.9985], ["Si", 0.3323, 0.6704, 0.9972], ["Si", 0.3311, 0.1725, 0.9995], ["Si", 0.5069, 0.5066, 0.9999], ["Si", 0.6683, 0.8338, 0.9993], ["Si", 0.5036, 0.0009, 0.0018], ["Si", 0.6621, 0.333, 0.0014], ["Si", 0.8378, 0.6695, 0.9999], ["Si", 0.8328, 0.1706, 0.0002], ["C", 0.1676, 0.6703, 0.0133], ["C", 0.3369, 0.007, 0.0138], ["C", 0.1658, 0.1708, 0.0142], ["C", 0.3352, 0.5039, 0.0118], ["C", 0.4996, 0.8316, 0.0138], ["C", 0.4978, 0.3366, 0.0146], ["C", 0.6707, 0.6698, 0.0147], ["C", 0.8316, 0.0019, 0.0141], ["C", 0.6666, 0.1691, 0.0155], ["C", 0.833, 0.4999, 0.0136], ["C", 0.0037, 0.8366, 0.0138], ["C", 0.0013, 0.3359, 0.0142], ["Si", 0.1671, 0.6674, 0.0569], ["Si", 0.3337, 0.0014, 0.0574], ["Si", 0.1666, 0.1677, 0.0575], ["Si", 0.3335, 0.5009, 0.0566], ["Si", 0.4995, 0.8322, 0.0574], ["Si", 0.4993, 0.3338, 0.0578], ["Si", 0.6673, 0.6672, 0.0577], ["Si", 0.8327, 0.0001, 0.0574], ["Si", 0.6667, 0.1671, 0.0582], ["Si", 0.8335, 0.5, 0.0573], ["Si", 0.0008, 0.8337, 0.0573], ["Si", 0.0005, 0.3337, 0.0574], ["C", 0.1667, 0.5, 0.0719], ["C", 0.3333, 0.8333, 0.0719], ["C", 0.1667, 1.0, 0.0719], ["C", 0.3333, 0.3333, 0.0719], ["C", 0.5, 0.6667, 0.0719], ["C", 0.5, 0.1667, 0.0719], ["C", 0.6667, 0.5, 0.0719], ["C", 0.8333, 0.8333, 0.0719], ["C", 0.6667, 1.0, 0.0719], ["C", 0.8333, 0.3333, 0.0719], ["C", 0.0, 0.6667, 0.0719], ["C", 0.0, 0.1667, 0.0719], ["Si", 0.1667, 0.5, 0.1153], ["Si", 0.3333, 0.8333, 0.1153], ["Si", 0.1667, 1.0, 0.1153], ["Si", 0.3333, 0.3333, 0.1153], ["Si", 0.5, 0.6667, 0.1153], ["Si", 0.5, 0.1667, 0.1153], ["Si", 0.6667, 0.5, 0.1153], ["Si", 0.8333, 0.8333, 0.1153], ["Si", 0.6667, 1.0, 0.1153], ["Si", 0.8333, 0.3333, 0.1153], ["Si", 0.0, 0.6667, 0.1153], ["Si", 0.0, 0.1667, 0.1153], ["C", 0.1667, 0.6667, 0.1297], ["C", 0.3333, 0.0, 0.1297], ["C", 0.1667, 0.1667, 0.1297], ["C", 0.3333, 0.5, 0.1297], ["C", 0.5, 0.8333, 0.1297], ["C", 0.5, 0.3333, 0.1297], ["C", 0.6667, 0.6667, 0.1297], ["C", 0.8333, 0.0, 0.1297], ["C", 0.6667, 0.1667, 0.1297], ["C", 0.8333, 0.5, 0.1297], ["C", 0.0, 0.8333, 0.1297], ["C", 0.0, 0.3333, 0.1297], ["Si", 0.1667, 0.6667, 0.1729], ["Si", 0.3333, 0.0, 0.1729], ["Si", 0.1667, 0.1667, 0.1729], ["Si", 0.3333, 0.5, 0.1729], ["Si", 0.5, 0.8333, 0.1729], ["Si", 0.5, 0.3333, 0.1729], ["Si", 0.6667, 0.6667, 0.1729], ["Si", 0.8333, 0.0, 0.1729], ["Si", 0.6667, 0.1667, 0.1729], ["Si", 0.8333, 0.5, 0.1729], ["Si", 0.0, 0.8333, 0.1729], ["Si", 0.0, 0.3333, 0.1729], ["C", 1.0, 0.5, 0.1872], ["C", 0.1667, 0.8333, 0.1872], ["C", 0.0, 0.0, 0.1872], ["C", 0.1667, 0.3333, 0.1872], ["C", 0.3333, 0.6667, 0.1872], ["C", 0.3333, 0.1667, 0.1872], ["C", 0.5, 0.5, 0.1872], ["C", 0.6667, 0.8333, 0.1872], ["C", 0.5, 1.0, 0.1872], ["C", 0.6667, 0.3333, 0.1872], ["C", 0.8333, 0.6667, 0.1872], ["C", 0.8333, 0.1667, 0.1872], ["Si", 1.0, 0.5, 0.2306], ["Si", 0.1667, 0.8333, 0.2306], ["Si", 0.0, 0.0, 0.2306], ["Si", 0.1667, 0.3333, 0.2306], ["Si", 0.3333, 0.6667, 0.2306], ["Si", 0.3333, 0.1667, 0.2306], ["Si", 0.5, 0.5, 0.2306], ["Si", 0.6667, 0.8333, 0.2306], ["Si", 0.5, 1.0, 0.2306], ["Si", 0.6667, 0.3333, 0.2306], ["Si", 0.8333, 0.6667, 0.2306], ["Si", 0.8333, 0.1667, 0.2306], ["C", 0.1667, 0.6667, 0.245], ["C", 0.3333, 0.0, 0.245], ["C", 0.1667, 0.1667, 0.245], ["C", 0.3333, 0.5, 0.245], ["C", 0.5, 0.8333, 0.245], ["C", 0.5, 0.3333, 0.245], ["C", 0.6667, 0.6667, 0.245], ["C", 0.8333, 0.0, 0.245], ["C", 0.6667, 0.1667, 0.245], ["C", 0.8333, 0.5, 0.245], ["C", 0.0, 0.8333, 0.245], ["C", 0.0, 0.3333, 0.245], ["H", 0.1667, 0.6667, 0.2695], ["H", 0.3333, 0.0, 0.2695], ["H", 0.1667, 0.1667, 0.2695], ["H", 0.3333, 0.5, 0.2695], ["H", 0.5, 0.8333, 0.2695], ["H", 0.5, 0.3333, 0.2695], ["H", 0.6667, 0.6667, 0.2695], ["H", 0.8333, 0.0, 0.2695], ["H", 0.6667, 0.1667, 0.2695], ["H", 0.8333, 0.5, 0.2695], ["H", 0.0, 0.8333, 0.2695], ["H", 0.0, 0.3333, 0.2695], ["Mg", 0.8301, 0.5966, 0.8105], ["Hf", 0.8941, 0.8876, 0.869], ["O", 0.5975, 0.8513, 0.7753], ["O", 0.2104, 0.7098, 0.846], ["O", 0.7078, 0.814, 0.895], ["O", 0.9892, 0.8446, 0.7153], ["O", 0.3935, 0.1939, 0.7912], ["O", 0.3369, 0.6748, 0.6662], ["O", 0.0003, 0.0103, 0.9636], ["O", 0.3692, 0.6604, 0.7244], ["O", 0.5415, 0.782, 0.8374], ["Hf", 0.1245, 0.1509, 0.9328], ["O", 0.4418, 0.8229, 0.8899], ["Hf", 0.8554, 0.3839, 0.7597], ["O", 0.0289, 0.9982, 0.9015], ["O", 0.4537, 0.0695, 0.9159], ["Hf", 0.4985, 0.6691, 0.879], ["O", 0.1662, 0.6957, 0.9115], ["O", 0.9229, 0.5323, 0.8408], ["O", 0.8386, 0.0025, 0.7163], ["O", 0.5327, 0.5139, 0.9616], ["O", 0.8871, 0.0564, 0.7809], ["Hf", 0.414, 0.8708, 0.8452], ["O", 0.1269, 0.9342, 0.7809], ["O", 0.6592, 0.6633, 0.7191], ["O", 0.4188, 0.9642, 0.803], ["O", 0.7113, 0.1826, 0.778], ["Hf", 0.2249, 0.0125, 0.8209], ["O", 0.3274, 0.0528, 0.7192], ["O", 0.0619, 0.273, 0.9037], ["Hf", 0.9889, 0.2122, 0.6998], ["O", 0.5166, 0.9931, 0.964], ["O", 0.279, 0.6351, 0.7889], ["O", 0.6879, 0.1794, 0.8457], ["O", 0.3137, 0.262, 0.9036], ["O", 0.1667, 0.3401, 0.6656], ["O", 0.5608, 0.3397, 0.8416], ["O", 0.3237, 0.6771, 0.9588], ["O", 0.8181, 0.1782, 0.9634], ["Mg", 0.839, 0.5072, 0.6855], ["Hf", 0.0258, 0.6595, 0.8779], ["O", 0.83, 0.673, 0.6651], ["O", 0.7983, 0.7036, 0.7762], ["Mg", 0.5116, 0.1849, 0.6918], ["O", 0.1876, 0.8475, 0.6672], ["Hf", 0.6343, 0.5153, 0.748], ["O", 0.51, 0.5365, 0.785], ["O", 0.6683, 0.8345, 0.6637], ["O", 0.8485, 0.2456, 0.7273], ["O", 0.2972, 0.5265, 0.8981], ["Hf", 0.0979, 0.5443, 0.8155], ["Hf", 0.4917, 0.3461, 0.9323], ["O", 0.9116, 0.078, 0.8484], ["Hf", 0.3344, 0.5049, 0.6914], ["Hf", 0.6601, 0.1681, 0.9363], ["O", 0.8638, 0.6826, 0.8939], ["Hf", 0.0268, 0.7638, 0.753], ["O", 0.2031, 0.8635, 0.9617], ["O", 0.0558, 0.8597, 0.8475], ["O", 0.1489, 0.1581, 0.7176], ["O", 0.7437, 0.6907, 0.8389], ["Hf", 0.3284, 0.2125, 0.746], ["O", 0.1587, 0.3386, 0.9599], ["O", 0.998, 0.5053, 0.6659], ["Hf", 0.7171, 0.7024, 0.9338], ["O", 0.3918, 0.4266, 0.7319], ["Mg", 0.3975, 0.8315, 0.7671], ["O", 0.0282, 0.3741, 0.7826], ["Mg", 0.6839, 0.5031, 0.8719], ["O", 0.0769, 0.3641, 0.8409], ["O", 0.5664, 0.5398, 0.9047], ["O", 0.3218, 0.1929, 0.9612], ["O", 0.4856, 0.9986, 0.6677], ["O", 0.2019, 0.1862, 0.8344], ["Hf", 0.8736, 0.2361, 0.8706], ["O", 0.3319, 0.1633, 0.6646], ["O", 0.483, 0.5013, 0.6649], ["O", 0.0076, 0.4964, 0.962], ["O", 0.2219, 0.2941, 0.7789], ["O", 0.9679, 0.4469, 0.8934], ["Hf", 0.5832, 0.2068, 0.8088], ["O", 0.6342, 0.3157, 0.9637], ["Hf", 0.6459, 0.7323, 0.8015], ["Mg", 0.416, 0.369, 0.8155], ["O", 0.9915, 0.5956, 0.7832], ["O", 0.9934, 0.0007, 0.6647], ["O", 0.4034, 0.491, 0.8487], ["O", 0.6702, 0.818, 0.9618], ["O", 0.8593, 0.177, 0.6646], ["Hf", 0.26, 0.4835, 0.7577], ["O", 0.6668, 0.3386, 0.6666], ["O", 0.2071, 0.777, 0.7362], ["O", 0.5208, 0.9551, 0.7294], ["O", 0.8406, 0.6717, 0.9624], ["O", 0.8398, 0.532, 0.7316], ["Hf", 0.2318, 0.3421, 0.8717], ["O", 0.3697, 0.0324, 0.8539], ["O", 0.1358, 0.4091, 0.7209], ["O", 0.5413, 0.3074, 0.7318], ["Hf", 0.035, 0.1984, 0.8062], ["Hf", 0.7245, 0.0314, 0.7499], ["Hf", 0.7985, 0.8178, 0.6932], ["O", 0.6429, 0.3382, 0.9053], ["Hf", 0.1223, 0.4858, 0.9275], ["O", 0.7473, 0.1207, 0.9024], ["Mg", 0.5273, 0.1862, 0.8759], ["Hf", 0.1614, 0.0058, 0.6909], ["O", 0.7035, 0.4103, 0.7861], ["Hf", 0.3569, 0.832, 0.7011], ["Hf", 0.3453, 0.8602, 0.9324]]}, "structure_after_r2scan": {"lattice_angstrom": [[9.228, 5.328, 0.0], [-9.228, 5.328, 0.0], [0.0, 0.0, 43.679]], "sites_fractional": [["Si", 0.9998, 0.499, 0.6291], ["Si", 0.1699, 0.8322, 0.6282], ["Si", 0.9969, 0.9991, 0.6263], ["Si", 0.1643, 0.3323, 0.627], ["Si", 0.333, 0.6671, 0.6274], ["Si", 0.3331, 0.1658, 0.627], ["Si", 0.4983, 0.4986, 0.6275], ["Si", 0.6654, 0.8323, 0.6267], ["Si", 0.4981, 0.9986, 0.6295], ["Si", 0.6662, 0.3325, 0.6287], ["Si", 0.8318, 0.6653, 0.627], ["Si", 0.8361, 0.1673, 0.6278], ["C", 0.1669, 0.666, 0.6138], ["C", 0.3337, 0.9993, 0.6132], ["C", 0.1655, 0.166, 0.6133], ["C", 0.3318, 0.4998, 0.6133], ["C", 0.4988, 0.8335, 0.6138], ["C", 0.4997, 0.3327, 0.6135], ["C", 0.6652, 0.6651, 0.6129], ["C", 0.8319, 0.9992, 0.6126], ["C", 0.6661, 0.165, 0.6148], ["C", 0.8326, 0.499, 0.6136], ["C", 0.0015, 0.8329, 0.6139], ["C", 0.0002, 0.3339, 0.6129], ["Si", 0.1666, 0.6665, 0.5702], ["Si", 0.3336, 0.9996, 0.57], ["Si", 0.1663, 0.1665, 0.5698], ["Si", 0.3327, 0.5, 0.5699], ["Si", 0.4995, 0.8336, 0.5701], ["Si", 0.5003, 0.3333, 0.5701], ["Si", 0.6662, 0.6659, 0.5698], ["Si", 0.8331, 0.9999, 0.5696], ["Si", 0.6663, 0.1661, 0.5706], ["Si", 0.8329, 0.4994, 0.5703], ["Si", 0.0006, 0.8331, 0.57], ["Si", 0.0, 0.3336, 0.57], ["C", 0.1667, 0.5, 0.5555], ["C", 0.3333, 0.8333, 0.5555], ["C", 0.1667, 1.0, 0.5555], ["C", 0.3333, 0.3333, 0.5555], ["C", 0.5, 0.6667, 0.5555], ["C", 0.5, 0.1667, 0.5555], ["C", 0.6667, 0.5, 0.5555], ["C", 0.8333, 0.8333, 0.5555], ["C", 0.6667, 1.0, 0.5555], ["C", 0.8333, 0.3333, 0.5555], ["C", 0.0, 0.6667, 0.5555], ["C", 0.0, 0.1667, 0.5555], ["Si", 0.1667, 0.5, 0.5121], ["Si", 0.3333, 0.8333, 0.5121], ["Si", 0.1667, 1.0, 0.5121], ["Si", 0.3333, 0.3333, 0.5121], ["Si", 0.5, 0.6667, 0.5121], ["Si", 0.5, 0.1667, 0.5121], ["Si", 0.6667, 0.5, 0.5121], ["Si", 0.8333, 0.8333, 0.5121], ["Si", 0.6667, 1.0, 0.5121], ["Si", 0.8333, 0.3333, 0.5121], ["Si", 0.0, 0.6667, 0.5121], ["Si", 0.0, 0.1667, 0.5121], ["C", 0.1667, 0.6667, 0.4977], ["C", 0.3333, 0.0, 0.4977], ["C", 0.1667, 0.1667, 0.4977], ["C", 0.3333, 0.5, 0.4977], ["C", 0.5, 0.8333, 0.4977], ["C", 0.5, 0.3333, 0.4977], ["C", 0.6667, 0.6667, 0.4977], ["C", 0.8333, 0.0, 0.4977], ["C", 0.6667, 0.1667, 0.4977], ["C", 0.8333, 0.5, 0.4977], ["C", 0.0, 0.8333, 0.4977], ["C", 0.0, 0.3333, 0.4977], ["Si", 0.1667, 0.6667, 0.4545], ["Si", 0.3333, 0.0, 0.4545], ["Si", 0.1667, 0.1667, 0.4545], ["Si", 0.3333, 0.5, 0.4545], ["Si", 0.5, 0.8333, 0.4545], ["Si", 0.5, 0.3333, 0.4545], ["Si", 0.6667, 0.6667, 0.4545], ["Si", 0.8333, 0.0, 0.4545], ["Si", 0.6667, 0.1667, 0.4545], ["Si", 0.8333, 0.5, 0.4545], ["Si", 0.0, 0.8333, 0.4545], ["Si", 0.0, 0.3333, 0.4545], ["C", 1.0, 0.5, 0.4402], ["C", 0.1667, 0.8333, 0.4402], ["C", 0.0, 0.0, 0.4402], ["C", 0.1667, 0.3333, 0.4402], ["C", 0.3333, 0.6667, 0.4402], ["C", 0.3333, 0.1667, 0.4402], ["C", 0.5, 0.5, 0.4402], ["C", 0.6667, 0.8333, 0.4402], ["C", 0.5, 1.0, 0.4402], ["C", 0.6667, 0.3333, 0.4402], ["C", 0.8333, 0.6667, 0.4402], ["C", 0.8333, 0.1667, 0.4402], ["Si", 1.0, 0.5, 0.3968], ["Si", 0.1667, 0.8333, 0.3968], ["Si", 0.0, 0.0, 0.3968], ["Si", 0.1667, 0.3333, 0.3968], ["Si", 0.3333, 0.6667, 0.3968], ["Si", 0.3333, 0.1667, 0.3968], ["Si", 0.5, 0.5, 0.3968], ["Si", 0.6667, 0.8333, 0.3968], ["Si", 0.5, 1.0, 0.3968], ["Si", 0.6667, 0.3333, 0.3968], ["Si", 0.8333, 0.6667, 0.3968], ["Si", 0.8333, 0.1667, 0.3968], ["C", 0.1667, 0.6667, 0.3824], ["C", 0.3333, 0.0, 0.3824], ["C", 0.1667, 0.1667, 0.3824], ["C", 0.3333, 0.5, 0.3824], ["C", 0.5, 0.8333, 0.3824], ["C", 0.5, 0.3333, 0.3824], ["C", 0.6667, 0.6667, 0.3824], ["C", 0.8333, 0.0, 0.3824], ["C", 0.6667, 0.1667, 0.3824], ["C", 0.8333, 0.5, 0.3824], ["C", 0.0, 0.8333, 0.3824], ["C", 0.0, 0.3333, 0.3824], ["H", 0.1667, 0.6667, 0.3579], ["H", 0.3333, 0.0, 0.3579], ["H", 0.1667, 0.1667, 0.3579], ["H", 0.3333, 0.5, 0.3579], ["H", 0.5, 0.8333, 0.3579], ["H", 0.5, 0.3333, 0.3579], ["H", 0.6667, 0.6667, 0.3579], ["H", 0.8333, 0.0, 0.3579], ["H", 0.6667, 0.1667, 0.3579], ["H", 0.8333, 0.5, 0.3579], ["H", 0.0, 0.8333, 0.3579], ["H", 0.0, 0.3333, 0.3579], ["Si", 0.0007, 0.4988, 0.9989], ["Si", 0.1714, 0.8373, 0.9985], ["Si", 0.9977, 0.9995, 0.0008], ["Si", 0.1646, 0.3333, 0.9985], ["Si", 0.3321, 0.6674, 0.9976], ["Si", 0.3303, 0.1691, 0.9997], ["Si", 0.5061, 0.5035, 1.0], ["Si", 0.6673, 0.8314, 0.9996], ["Si", 0.5026, 0.998, 0.0017], ["Si", 0.6613, 0.3298, 0.0011], ["Si", 0.8373, 0.6672, 0.9999], ["Si", 0.8318, 0.1683, 0.0001], ["C", 0.1668, 0.6677, 0.0132], ["C", 0.3361, 0.0039, 0.0137], ["C", 0.1652, 0.1679, 0.0142], ["C", 0.3346, 0.5008, 0.0118], ["C", 0.4992, 0.8295, 0.0141], ["C", 0.4975, 0.334, 0.0145], ["C", 0.6701, 0.6675, 0.0148], ["C", 0.8312, 0.0001, 0.0141], ["C", 0.6657, 0.1665, 0.0154], ["C", 0.8325, 0.4975, 0.0132], ["C", 0.0032, 0.8343, 0.0138], ["C", 0.0008, 0.3335, 0.0141], ["Si", 0.1668, 0.6669, 0.0569], ["Si", 0.3336, 0.0009, 0.0573], ["Si", 0.1664, 0.1672, 0.0575], ["Si", 0.3333, 0.5002, 0.0567], ["Si", 0.4995, 0.8318, 0.0574], ["Si", 0.4992, 0.3333, 0.0578], ["Si", 0.6673, 0.6668, 0.0577], ["Si", 0.8326, 0.9998, 0.0574], ["Si", 0.6665, 0.1666, 0.0581], ["Si", 0.8333, 0.4994, 0.0572], ["Si", 0.0008, 0.8332, 0.0573], ["Si", 0.0003, 0.3332, 0.0573], ["C", 0.1667, 0.5, 0.0719], ["C", 0.3333, 0.8333, 0.0719], ["C", 0.1667, 1.0, 0.0719], ["C", 0.3333, 0.3333, 0.0719], ["C", 0.5, 0.6667, 0.0719], ["C", 0.5, 0.1667, 0.0719], ["C", 0.6667, 0.5, 0.0719], ["C", 0.8333, 0.8333, 0.0719], ["C", 0.6667, 1.0, 0.0719], ["C", 0.8333, 0.3333, 0.0719], ["C", 0.0, 0.6667, 0.0719], ["C", 0.0, 0.1667, 0.0719], ["Si", 0.1667, 0.5, 0.1153], ["Si", 0.3333, 0.8333, 0.1153], ["Si", 0.1667, 1.0, 0.1153], ["Si", 0.3333, 0.3333, 0.1153], ["Si", 0.5, 0.6667, 0.1153], ["Si", 0.5, 0.1667, 0.1153], ["Si", 0.6667, 0.5, 0.1153], ["Si", 0.8333, 0.8333, 0.1153], ["Si", 0.6667, 1.0, 0.1153], ["Si", 0.8333, 0.3333, 0.1153], ["Si", 0.0, 0.6667, 0.1153], ["Si", 0.0, 0.1667, 0.1153], ["C", 0.1667, 0.6667, 0.1297], ["C", 0.3333, 0.0, 0.1297], ["C", 0.1667, 0.1667, 0.1297], ["C", 0.3333, 0.5, 0.1297], ["C", 0.5, 0.8333, 0.1297], ["C", 0.5, 0.3333, 0.1297], ["C", 0.6667, 0.6667, 0.1297], ["C", 0.8333, 0.0, 0.1297], ["C", 0.6667, 0.1667, 0.1297], ["C", 0.8333, 0.5, 0.1297], ["C", 0.0, 0.8333, 0.1297], ["C", 0.0, 0.3333, 0.1297], ["Si", 0.1667, 0.6667, 0.1729], ["Si", 0.3333, 0.0, 0.1729], ["Si", 0.1667, 0.1667, 0.1729], ["Si", 0.3333, 0.5, 0.1729], ["Si", 0.5, 0.8333, 0.1729], ["Si", 0.5, 0.3333, 0.1729], ["Si", 0.6667, 0.6667, 0.1729], ["Si", 0.8333, 0.0, 0.1729], ["Si", 0.6667, 0.1667, 0.1729], ["Si", 0.8333, 0.5, 0.1729], ["Si", 0.0, 0.8333, 0.1729], ["Si", 0.0, 0.3333, 0.1729], ["C", 1.0, 0.5, 0.1872], ["C", 0.1667, 0.8333, 0.1872], ["C", 0.0, 0.0, 0.1872], ["C", 0.1667, 0.3333, 0.1872], ["C", 0.3333, 0.6667, 0.1872], ["C", 0.3333, 0.1667, 0.1872], ["C", 0.5, 0.5, 0.1872], ["C", 0.6667, 0.8333, 0.1872], ["C", 0.5, 1.0, 0.1872], ["C", 0.6667, 0.3333, 0.1872], ["C", 0.8333, 0.6667, 0.1872], ["C", 0.8333, 0.1667, 0.1872], ["Si", 1.0, 0.5, 0.2306], ["Si", 0.1667, 0.8333, 0.2306], ["Si", 0.0, 0.0, 0.2306], ["Si", 0.1667, 0.3333, 0.2306], ["Si", 0.3333, 0.6667, 0.2306], ["Si", 0.3333, 0.1667, 0.2306], ["Si", 0.5, 0.5, 0.2306], ["Si", 0.6667, 0.8333, 0.2306], ["Si", 0.5, 1.0, 0.2306], ["Si", 0.6667, 0.3333, 0.2306], ["Si", 0.8333, 0.6667, 0.2306], ["Si", 0.8333, 0.1667, 0.2306], ["C", 0.1667, 0.6667, 0.245], ["C", 0.3333, 0.0, 0.245], ["C", 0.1667, 0.1667, 0.245], ["C", 0.3333, 0.5, 0.245], ["C", 0.5, 0.8333, 0.245], ["C", 0.5, 0.3333, 0.245], ["C", 0.6667, 0.6667, 0.245], ["C", 0.8333, 0.0, 0.245], ["C", 0.6667, 0.1667, 0.245], ["C", 0.8333, 0.5, 0.245], ["C", 0.0, 0.8333, 0.245], ["C", 0.0, 0.3333, 0.245], ["H", 0.1667, 0.6667, 0.2695], ["H", 0.3333, 0.0, 0.2695], ["H", 0.1667, 0.1667, 0.2695], ["H", 0.3333, 0.5, 0.2695], ["H", 0.5, 0.8333, 0.2695], ["H", 0.5, 0.3333, 0.2695], ["H", 0.6667, 0.6667, 0.2695], ["H", 0.8333, 0.0, 0.2695], ["H", 0.6667, 0.1667, 0.2695], ["H", 0.8333, 0.5, 0.2695], ["H", 0.0, 0.8333, 0.2695], ["H", 0.0, 0.3333, 0.2695], ["Mg", 0.8247, 0.578, 0.8104], ["Hf", 0.8917, 0.8736, 0.8696], ["O", 0.5985, 0.8342, 0.7743], ["O", 0.2074, 0.6991, 0.8452], ["O", 0.7046, 0.8011, 0.8951], ["O", 0.9874, 0.8341, 0.7151], ["O", 0.389, 0.1755, 0.791], ["O", 0.336, 0.6681, 0.6664], ["O", 0.9984, 0.0053, 0.9638], ["O", 0.3671, 0.6497, 0.725], ["O", 0.5358, 0.7637, 0.8368], ["Hf", 0.1242, 0.1408, 0.9329], ["O", 0.4388, 0.8081, 0.8895], ["Hf", 0.8518, 0.3698, 0.7596], ["O", 0.0265, 0.9852, 0.902], ["O", 0.4512, 0.0536, 0.9147], ["Hf", 0.4958, 0.655, 0.8787], ["O", 0.1643, 0.6834, 0.9113], ["O", 0.9196, 0.516, 0.8407], ["O", 0.8387, 0.9921, 0.7164], ["O", 0.5325, 0.5096, 0.9617], ["O", 0.8842, 0.0391, 0.7813], ["Hf", 0.4136, 0.858, 0.8449], ["O", 0.1214, 0.9131, 0.7814], ["O", 0.6589, 0.6527, 0.7191], ["O", 0.428, 0.9492, 0.8023], ["O", 0.7127, 0.169, 0.7785], ["Hf", 0.217, 0.9972, 0.8213], ["O", 0.3256, 0.0384, 0.7185], ["O", 0.0599, 0.2595, 0.9038], ["Hf", 0.9869, 0.201, 0.6992], ["O", 0.5138, 0.9881, 0.964], ["O", 0.276, 0.619, 0.7889], ["O", 0.6808, 0.1608, 0.8463], ["O", 0.3129, 0.2492, 0.9033], ["O", 0.1664, 0.3336, 0.6655], ["O", 0.5587, 0.3258, 0.8413], ["O", 0.3269, 0.6732, 0.9594], ["O", 0.8163, 0.1757, 0.9634], ["Mg", 0.8379, 0.5004, 0.685], ["Hf", 0.0227, 0.6442, 0.8778], ["O", 0.8298, 0.6676, 0.6648], ["O", 0.7941, 0.686, 0.7762], ["Mg", 0.5092, 0.178, 0.6908], ["O", 0.1846, 0.8401, 0.6667], ["Hf", 0.631, 0.5024, 0.7477], ["O", 0.5057, 0.5207, 0.7849], ["O", 0.6691, 0.8292, 0.6638], ["O", 0.8475, 0.233, 0.7275], ["O", 0.2944, 0.5127, 0.8981], ["Hf", 0.0952, 0.5303, 0.8154], ["Hf", 0.4905, 0.3397, 0.9324], ["O", 0.9067, 0.0624, 0.8487], ["Hf", 0.3335, 0.4972, 0.6913], ["Hf", 0.657, 0.1596, 0.9361], ["O", 0.8626, 0.6695, 0.8936], ["Hf", 0.0215, 0.7473, 0.7523], ["O", 0.2005, 0.8561, 0.9614], ["O", 0.0511, 0.8458, 0.8477], ["O", 0.149, 0.1477, 0.7178], ["O", 0.7391, 0.6738, 0.8391], ["Hf", 0.3266, 0.1973, 0.7458], ["O", 0.1581, 0.331, 0.9598], ["O", 0.9972, 0.5001, 0.6657], ["Hf", 0.7123, 0.6952, 0.9349], ["O", 0.3907, 0.4135, 0.7315], ["Mg", 0.3996, 0.8135, 0.7667], ["O", 0.0231, 0.3579, 0.7829], ["Mg", 0.682, 0.4907, 0.8717], ["O", 0.0745, 0.35, 0.8409], ["O", 0.5653, 0.529, 0.9049], ["O", 0.3215, 0.1876, 0.9613], ["O", 0.4841, 0.9929, 0.6676], ["O", 0.197, 0.1712, 0.8342], ["Hf", 0.868, 0.2193, 0.8705], ["O", 0.3287, 0.1564, 0.6646], ["O", 0.4827, 0.4967, 0.6649], ["O", 0.0088, 0.4918, 0.9618], ["O", 0.2186, 0.2787, 0.7788], ["O", 0.9647, 0.433, 0.8934], ["Hf", 0.5787, 0.1884, 0.8085], ["O", 0.6318, 0.309, 0.9634], ["Hf", 0.6431, 0.716, 0.8014], ["Mg", 0.4133, 0.3528, 0.8155], ["O", 0.9885, 0.5801, 0.783], ["O", 0.9937, 0.9968, 0.6649], ["O", 0.4013, 0.4745, 0.8489], ["O", 0.6675, 0.8141, 0.9621], ["O", 0.8572, 0.1714, 0.6647], ["Hf", 0.2584, 0.4692, 0.7575], ["O", 0.665, 0.3337, 0.6663], ["O", 0.2021, 0.7635, 0.7354], ["O", 0.5208, 0.9429, 0.7294], ["O", 0.8403, 0.6691, 0.9624], ["O", 0.8372, 0.5196, 0.7312], ["Hf", 0.2278, 0.3284, 0.8716], ["O", 0.3667, 0.0201, 0.8523], ["O", 0.1344, 0.3966, 0.7208], ["O", 0.5393, 0.2933, 0.7318], ["Hf", 0.032, 0.1849, 0.8057], ["Hf", 0.7237, 0.0185, 0.75], ["Hf", 0.7963, 0.8071, 0.6931], ["O", 0.6369, 0.3245, 0.9052], ["Hf", 0.1182, 0.4725, 0.9274], ["O", 0.7494, 0.1104, 0.9033], ["Mg", 0.5187, 0.1736, 0.8755], ["Hf", 0.1592, 0.9961, 0.6905], ["O", 0.6987, 0.3941, 0.7857], ["Hf", 0.3559, 0.8251, 0.701], ["Hf", 0.3418, 0.8477, 0.9328]]}, "definitions": "The barrier for holes is the channel's valence edge less the insulator's, and that for electrons is the insulator's conduction edge less the channel's. By our own rule, the glass's valence edge passes over one filled level for every 20 anions, which in oxides usually puts it 0.2 to 0.7 eV under the highest, and with nitrogen can put it further. Its conduction edge passes over up to as many empty levels that are spread over fewer than ten atoms.", "run_times": ["r²SCAN and HSE06 on the channel's crystal (8 atoms): 8 s on 16 vCPUs (Intel Xeon).", "melt, quench and vibrations of the glass with PET-MAD, 6 runs (98 atoms): 1,162 to 2,651 s each on 4 vCPUs (AMD EPYC, Intel Xeon).", "r²SCAN relaxation of the glass in the DFT code, 6 runs (98 atoms): 187 to 298 s each on 16 vCPUs (AMD EPYC).", "levels of the glass in the DFT code, once with HSE06 and twice with dielectric-dependent PBE0, 6 runs (98 atoms): 358 to 426 s each on 16 vCPUs (AMD EPYC).", "melt and quench of the insulator on the channel with PET-MAD, 10 runs (278 atoms): 808 to 1,559 s each on 16 vCPUs (AMD EPYC, Intel Xeon).", "r²SCAN relaxation of the stack in the DFT code, 10 runs (374 atoms): 238 to 761 s each on 16 vCPUs (AMD EPYC, Intel Xeon)."]}